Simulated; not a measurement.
{"material": "amorphous Si₅₁Al₄₉ oxynitride with 47% N", "family": "silicate glasses and oxynitrides", "design": {"base": "Al", "second": "Si", "second_percent": 51, "third": null, "third_percent": 0, "fourth": null, "fourth_percent": 0, "nitrogen": 47}, "nominal_atomic_percent": {"Al": 20.24, "N": 27.59, "O": 31.11, "Si": 21.07}, "method": "The learned potential PET-MAD-S 1.6 cooled 6 melts of about 102 atoms (starting temperature 3900 to 4100 K) at 85 to 90 K/ps, with its pressure corrected to DFT's, to 45% of their starting temperature, and then to 300 K in a few ps. r²SCAN+rVV10 then relaxed each glass's atoms and volume at 0 K. Springs kept the hot anions from pairing. So fast a quench leaves more disorder than a real glass has, and the composition may really crystallise or unmix. VASP then calculated the cells in r²SCAN+rVV10 at one k-point, without spin. A cell counts as relaxed if no force is over 0.15 eV/Å. A learned potential proposes how the ions follow a strain or a field, and directions in which it slides are pinned. That can leave one cell's modulus a fifth too high. The moduli are Voigt's averages, an upper bound. Neighbours are counted within 1.32 times the cation's usual distance to its three nearest anions, and their means are over the cations. The mean bond length averages each kind of bond's median. The formation energy is from the elements' crystals and molecules, whose runs had their own cutoff and k-meshes, with no correction. The electrons' responses are plain r²SCAN's. The spectrum is of independent electrons on a finer mesh, with the empty bands raised by HSE06's shift. Tauc's line is fitted where α is 30,000 to 200,000 per cm, and no gap is given where it ends well below the cells' lowest transitions. The index is at 633 nm, from ε∞ in a finite field, with that spectrum's dispersion.", "check_against_measurements": {"summary": "Against measurements on dense films and bulk glasses of oxides and oxynitrides, this method's mean error, and its root-mean-square error in a change, were: density 1% low and 5% (45 cases); Young's modulus 18% low and 21% (29 cases); index 1% high and 3% (34 cases); dielectric constant κ 3% low and 37% (76 cases); Tauc gap 13% low and 23% (31 cases, and 1 with no value). Over amorphous materials of all sorts, they were 1% high and 2% for 50 bond lengths, and 1% high and 13% for 53 coordination numbers. No formation energy or thermal conductivity was compared.", "properties": {"density": {"bar": "met", "least_change_taken_as_resolved": "12%"}, "Young's modulus": {"bar": "missed, with an error in a change of 21% (23% among films), against a bar of 11% and 64% for predicting no change", "least_change_taken_as_resolved": "26%"}, "refractive index": {"bar": "missed, with an error in a change of 4.1% among films, against a bar of 3.5% and 19% for predicting no change", "least_change_taken_as_resolved": "7%"}, "dielectric constant κ": {"bar": "missed, with an error in a change of 37% (45% among films), against a bar of 15% and 90% for predicting no change", "least_change_taken_as_resolved": "57%"}, "Tauc gap": {"bar": "missed, with an error in a change of 23%, against a bar of 9% and 39% for predicting no change", "least_change_taken_as_resolved": "26%"}, "mean bond length": {"bar": "missed, with an error in a change of 2.7% among films, against a bar of 2% and 22% for predicting no change", "least_change_taken_as_resolved": "4%"}, "mean coordination number": {"bar": "missed, with an error in a change of 13% (15% among films), against a bar of 10% and 69% for predicting no change", "least_change_taken_as_resolved": "17%"}}}, "density_g_per_cm3": {"mean": 2.973, "standard_error": 0.027, "cells": 6}, "youngs_modulus_gpa": {"mean": 180.168, "standard_error": 5.658, "cells": 6}, "refractive_index": {"mean": 1.818, "standard_error": 0.007, "cells": 4}, "static_dielectric_constant": {"mean": 8.341, "standard_error": 0.205, "cells": 4}, "tauc_gap_ev": {"mean": 5.332, "standard_error": 0.093, "cells": 4}, "mean_coordination": {"mean": 4.193, "standard_error": 0.015, "cells": 6}, "mean_bond_length_angstrom": {"mean": 1.777, "standard_error": 0.003, "cells": 6}, "formation_energy_ev_per_atom": {"mean": -2.118, "standard_error": 0.004, "cells": 6}, "reuss_lower_bound_on_youngs_modulus_gpa": 172.598, "neighbours": {"Al": {"N": {"number": 2.048, "median_distance_angstrom": 1.895}, "O": {"number": 2.347, "median_distance_angstrom": 1.822}}, "N": {"Al": {"number": 1.494, "median_distance_angstrom": 1.895}, "Si": {"number": 1.824, "median_distance_angstrom": 1.723}}, "O": {"Al": {"number": 1.524, "median_distance_angstrom": 1.822}, "Si": {"number": 1.099, "median_distance_angstrom": 1.65}}, "Si": {"N": {"number": 2.385, "median_distance_angstrom": 1.723}, "O": {"number": 1.615, "median_distance_angstrom": 1.65}}}, "spectrum": {"note": "Near and below the gap it includes the defect states that so fast a quench leaves.", "photon_energy_ev": [4.3, 4.8, 5.3, 5.8, 6.3, 6.8, 7.3, 7.8, 8.3], "epsilon_2": [0.002, 0.017, 0.07, 0.172, 0.353, 0.74, 1.265, 1.668, 2.164]}, "notes_on_the_results": {"remarks": ["HSE06's highest filled and lowest empty levels at Γ, which may be a defect's, lie 4.11, 4.27, 4.58, 4.87 eV apart in the cells. It puts the six levels on each side of the gap 0.93 eV further apart, on average, than r²SCAN does.", "Tauc's line is fitted to the cells' mean r²SCAN spectrum of independent electrons, raised by that much, where α is 30,000 to 200,000 cm⁻¹. α first reaches 10,000 cm⁻¹ at 5.40 eV and 100,000 cm⁻¹ at 6.70 eV.", "The cells' own indices are 1.827, 1.807, 1.806, 1.834, and those cells' mean density is 2.956 g/cm³."]}, "run_times": ["melt and quench on the learned potential PET-MAD-S 1.6 (with VASP's single points, to correct its pressure), 6 runs (99 to 104 atoms): 5,234 to 5,601 s each on 4 vCPUs (Intel Xeon).", "r²SCAN+rVV10 relaxation in VASP, 6 runs (99 to 104 atoms): 271 to 481 s each on 16 vCPUs (AMD EPYC).", "r²SCAN response to a field in VASP, 4 runs (99 to 104 atoms): 758 to 965 s each on 16 vCPUs (AMD EPYC).", "r²SCAN+rVV10 force constants in VASP, 4 runs (99 to 104 atoms): 463 to 754 s each on 16 vCPUs (AMD EPYC, Intel Xeon).", "r²SCAN+rVV10 elastic constants in VASP, 6 runs (99 to 104 atoms): 700 to 1,622 s each on 16 vCPUs (AMD EPYC).", "HSE06 levels in VASP, 4 runs (99 to 104 atoms): 129 to 225 s each on 16 vCPUs (AMD EPYC).", "r²SCAN optical spectrum in VASP, 4 runs (99 to 104 atoms): 483 to 590 s each on 16 vCPUs (AMD EPYC)."]}